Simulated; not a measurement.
{"formula": "Cs2U3O8(TeO3)2", "space_group": "P-1", "property": "Bader charges", "method": {"name": "r²SCAN, with Bader's analysis of the density", "program": "our DFT code", "known_error": "In our tests on over 100 crystals, our DFT code's and VASP's mean charges of an element differed by 0.01 e in the median, and by about 0.3 e at most, in perchlorates, where our DFT code's match a calculation with all the electrons."}, "notes": ["Sites are numbered by element in the order of the structure's list, and are given only where an element's atoms differ by 0.05 e or more.", "A Bader charge is not an oxidation state: in a salt it's usually smaller, and in an alloy it also counts how the atoms share the space.", "Our own script averages the atoms' charges, and gives any maximum of the density on a bond between two like atoms of a non-metal or metalloid to those atoms.", "The values leave out spin–orbit coupling.", "The remaining notes are on the crystal's structure and ground state.", "Where empty 5f levels set the gap, that in r²SCAN can be far narrower than a hybrid functional's, and we haven't tested it against measurement.", "With spin–orbit coupling a gap in r²SCAN is usually too narrow, so it needn't be nearer the real one than the gap without."], "structure": {"cell": {"a": 7.017, "b": 7.662, "c": 8.616, "alpha": 110.48, "beta": 100.01, "gamma": 99.36}, "sites": [["Cs", "2i", 0.2964, 0.63, 0.1797], ["U", "1a", 0, 0, 0], ["U", "2i", 0.3983, 0.8213, 0.7713], ["Te", "2i", 0.1507, 0.3222, 0.4692], ["O", "2i", 0.033, 0.7722, 0.7461], ["O", "2i", 0.0388, 0.1898, 0.9199], ["O", "2i", 0.2013, 0.581, 0.4991], ["O", "2i", 0.3192, 0.9921, 0.0258], ["O", "2i", 0.3582, 0.2573, 0.3701], ["O", "2i", 0.3742, 0.0046, 0.6876], ["O", "2i", 0.3999, 0.6186, 0.8364]], "relaxed_in": "r²SCAN", "starting_structure": "a measured one from the Crystallography Open Database"}, "values": {"mean_charges_e": {"Cs": 0.91, "U": 3.05, "Te": 2.37, "O": -1.12}, "charges_of_unlike_sites_e": {"O1": -1.24, "O2": -0.99, "O3": -1.23, "O4": -1.17, "O5": -1.24, "O6": -0.96, "O7": -1.01}, "mean_basin_volumes_Å3": {"Cs": 37.1, "U": 14.5, "Te": 23.0, "O": 16.8}}, "ground_state": {"method": "r²SCAN", "program": "our DFT code", "energy_above_hull_meV_per_atom": 0, "magnetic_order": "none"}, "notes_on_the_results": {"notes": ["The basins leave out 4% of the cell, where the density is under 0.001 electrons per bohr³."]}, "run_times": {"this_property": ["Our DFT code, r²SCAN single point with Bader charges (21 atoms, 112 k-points): 48 s on 16 vCPUs (AMD EPYC)."]}}